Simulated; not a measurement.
{"formula": "Li3Cr2(CO3)2(PO4)2", "space_group": "P1", "property": "relaxed structure and formation energy", "method": {"name": "r²SCAN+U (U = 1 eV on Cr)", "program": "dft", "known_error": "On oxides and halides with a U in our tests, it missed measured formation enthalpies by 0.03 eV per atom and volumes by 1% on average. Its competing phases and elements may have used any of our builds. Put on one zero, their energies agreed within 0.13 meV per atom in nine of ten, but about one magnetic run in fifty ended in another state."}, "notes": ["DFT took every step of the relaxation. No distortion of lower symmetry was looked for, except any that an order of spins or orbitals brings, so the crystal may be unstable against one.", "The hull is built from a list of measured and predicted phases of these elements, in the same method. Most of those were relaxed by a learned potential and then loosely by DFT, which in a few left the potential's cell as it was.", "The energies of the metals with a U, and of O₂, F₂ and Cl₂, each have a shift that is fitted to measured formation enthalpies.", "A label such as Li1 counts that element's sites, in the structure's order.", "The formation energy is relative to bcc Li, Cr's fitted energy, graphite, black P (measured enthalpies usually start from red P or else from white P, which lies higher) and O₂'s fitted energy.", "In our tests on oxides, the gap in r²SCAN with a U missed measured ones by 0.5 eV on average, and was about as often too wide as too narrow.", "r²SCAN+U can choose the wrong magnetic order, or give one to a crystal that really has none."], "caution": "Some of these results are doubtful; see the notes after them.", "values": {"formation_energy_eV_per_atom": -2.177, "energy_above_hull_meV_per_atom": 60, "band_gap_eV": 0.1, "gap_is_direct": false, "least_direct_gap_eV": 0.19, "density_g_per_cm3": 2.84, "volume_Å3_per_atom": 11.07, "magnetic_order": "ferromagnetic", "kind_of_order_is_decided_in_this_method": false, "net_moment_μB_per_formula_unit": 5.0, "dimensions_of_bonding": 3, "is_polar": true, "nearest_neighbours_Å": {"C–O": 1.22, "P–O": 1.52, "Cr–O": 1.87, "Li–O": 1.88}, "neighbours": {"Li1": "5 O (3 at 1.91 to 2.00 and 2 at 2.58 to 2.65 Å) [2 more O at 3.01 to 3.10 Å]", "Li2": "4 O (1 at 1.88, 2 at 2.05 and 1 at 2.16 Å) [LiO₄, with angles of 75 to 147°]", "Li3": "4 O (1 at 1.92, 2 at 1.99 and 1 at 2.10 Å) [LiO₄ tetrahedron, angles 99 to 125°]", "Cr1 and Cr2": "6 O at 1.87 to 2.02 Å [CrO₆ octahedron, angles 66 to 100°]", "C1 and C2": "3 O at 1.22 to 1.34 Å", "P1 and P2": "4 O at 1.52 to 1.56 Å", "O1": "1 C at 1.22 Å and 1 Li at 1.88 Å", "O2, O5, O8, O12, O13 and O14": "1 P at 1.52 to 1.56 Å, 1 Cr at 1.93 to 2.01 Å and 1 Li at 1.99 to 2.16 Å", "O3 and O10": "1 C at 1.30 to 1.34 Å, 1 Cr at 1.92 to 2.02 Å and 1 Li at 1.91 to 1.99 Å", "O4": "1 C at 1.30 Å, 1 Cr at 1.95 Å (C–O–Cr 92°) and 1 Li at 2.58 Å", "O6": "1 C at 1.25 Å and 2 Li at 1.92 and 1.97 Å", "O7 and O9": "1 P at 1.52 to 1.55 Å and 1 Cr at 1.87 to 1.90 Å (P–O–Cr 139 to 141°)", "O11": "1 C at 1.31 Å and 1 Cr at 1.95 Å (C–O–Cr 91°)"}, "shortest_distances_of_other_pairs_Å": {"Li–C": 2.57, "Li–Cr": 2.96, "Li–Li": 3.29}, "lowest_mixture_of_other_formulas": [{"formula": "LiCr(CO3)2", "space_group": "R-3", "share_of_atoms": 0.435, "formation_energy_eV_per_atom": -1.935, "structure_is_from": "the Materials Project"}, {"formula": "LiCrP2O7", "space_group": "P2_1", "share_of_atoms": 0.389, "formation_energy_eV_per_atom": -2.537, "structure_is_from": "the Materials Project"}, {"formula": "Li3PO4", "space_group": "Pmn2_1", "share_of_atoms": 0.13, "formation_energy_eV_per_atom": -2.662, "structure_is_from": "the Materials Project"}, {"formula": "LiCr3O8", "space_group": "Pnnm", "share_of_atoms": 0.033, "formation_energy_eV_per_atom": -1.922, "structure_is_from": "the Materials Project"}, {"formula": "O2", "share_of_atoms": 0.014}], "energy_above_that_mixture_meV_per_atom": 60}, "structure": {"cell": {"a": 4.964, "b": 6.223, "c": 8.326, "alpha": 95.17, "beta": 95.11, "gamma": 93.37}, "sites": [["Li", "1a", 0, 0, 0], ["Li", "1a", -0.0131, 0.3012, 0.6519], ["Li", "1a", 0.4839, 0.7505, 0.1886], ["Cr", "1a", 0.5537, 0.9475, 0.6049], ["Cr", "1a", 0.9433, 0.4168, 0.262], ["C", "1a", 0.0517, 0.4426, 0.993], ["C", "1a", 0.4485, 0.9355, 0.8772], ["P", "1a", 0.0235, 0.9395, 0.3566], ["P", "1a", 0.4817, 0.4341, 0.5083], ["O", "1a", 0.123, 0.4366, 0.8559], ["O", "1a", 0.1721, 0.4364, 0.4712], ["O", "1a", 0.2199, 0.4968, 0.1271], ["O", "1a", 0.2713, -0.071, 0.7521], ["O", "1a", 0.3264, 0.9045, 0.3916], ["O", "1a", 0.3809, 0.9249, 0.0176], ["O", "1a", 0.6108, 0.6479, 0.5893], ["O", "1a", 0.5488, 0.2622, 0.6235], ["O", "1a", 0.6117, 0.3757, 0.3491], ["O", "1a", 0.6976, 0.9553, 0.8402], ["O", "1a", 0.8103, 0.3885, 1.0333], ["O", "1a", 0.8983, 0.0156, 0.5102], ["O", "1a", 0.8703, 0.7321, 0.2705], ["O", "1a", 0.992, 0.1114, 0.2318]], "relaxed_in": "r²SCAN+U (U = 1 eV on Cr)", "before_relaxation": {"source": "a calculated one from the Materials Project", "space_group": "P1", "cell": {"a": 5.091, "b": 6.382, "c": 8.302, "alpha": 90.17, "beta": 95.17, "gamma": 90.32}, "sites": [["Li", "1a", 0, 0, 0], ["Li", "1a", 0.0176, 0.289, 0.6309], ["Li", "1a", 0.5139, 0.775, 0.1798], ["Cr", "1a", 0.5654, 0.9904, 0.5835], ["Cr", "1a", 0.97, 0.487, 0.2313], ["C", "1a", 0.0663, 0.4944, 0.9521], ["C", "1a", 0.4642, 0.9945, 0.8637], ["P", "1a", 0.0457, 0.9934, 0.3283], ["P", "1a", 0.4967, 0.4931, 0.4906], ["O", "1a", 0.127, 0.4681, 0.8124], ["O", "1a", 0.1947, 0.4687, 0.4441], ["O", "1a", 0.2455, 0.5231, 0.0801], ["O", "1a", 0.2908, 0.0171, 0.7381], ["O", "1a", 0.3469, 0.9696, 0.3679], ["O", "1a", 0.3954, 0.9724, 0.0048], ["O", "1a", 0.5648, 0.6866, 0.5943], ["O", "1a", 0.6019, 0.302, 0.5877], ["O", "1a", 0.6354, 0.513, 0.3294], ["O", "1a", 0.7091, 0.9917, 0.826], ["O", "1a", 0.8267, 0.4897, 0.9985], ["O", "1a", 0.9098, 0.013, 0.4837], ["O", "1a", 0.9392, 0.8077, 0.2175], ["O", "1a", 0.9835, 0.1831, 0.2118]]}}, "notes_on_the_results": {"notes": ["The crystal's relaxation moved far from the starting structure.", "Through its 5 O, Li1 shares edges with 1 Cr and 1 C, and corners with 1 Li (Li–O–Li 116°), 2 Cr, 2 C and 1 P. Through its 4 O, Li2 shares an edge with 1 Cr, and corners with 1 Cr, 1 C and 3 P. Through its 4 O, Li3 shares corners with 1 Li (Li–O–Li 116°), 3 Cr, 2 C and 2 P. Through its 6 O, each Cr shares edges with 1 Li and 1 C, and corners with 3 Li and 4 P. Through its 3 O, C1 shares an edge with 1 Cr, and corners with 3 Li. Through its 3 O, C2 shares edges with 1 Li and 1 Cr, and corners with 2 Li. Through its 4 O, P1 shares corners with 4 Li and 4 Cr. Through its 4 O, P2 shares corners with 2 Li and 4 Cr.", "Started from a learned potential's guess instead, DFT relaxes the crystal into another form, which isn't clearly lower.", "No other structure of this formula was found to lie lower.", "The magnetic order is undecided, since the lowest states are too close to rank with confidence.", "Occupations of the d shells' natural orbitals, out of 1 for each spin, with U = 1 eV on Cr: Cr1, majority 0.98, 0.97, 0.85, 0.33, 0.30 and minority 0.25, 0.24, 0.10, 0.09, 0.06; Cr2, majority 0.98 × 2, 0.60, 0.38, 0.33 and minority 0.29, 0.26, 0.14, 0.10, 0.09.", "The electrons with a U may settle in several states, and this is the lowest that a search found in this cell.", "The band gap is indirect, from the zone-boundary point k = (0.5, 0, −0.5) to the zone-boundary point k = (0, 0.5, 0). Both edges of the gap belong to the majority spin. The least direct gap within one spin lies at a point near k = (0.26, 0.4, 0.37). Here k is in the reciprocal axes of the conventional cell."]}, "run_times": {"relaxation_and_ground_state": ["The learned potential PET-OMat, first guess at the structure, which DFT may not use (23 atoms): 11 s on 4 vCPUs (Intel Xeon).", "r²SCAN+U single point, 93 runs: from 15 s (23 atoms, 64 k-points, spin-polarised, light settings) to 7.3 min (46 atoms, 192 k-points, spin-polarised) on 16 vCPUs (Intel Xeon), summing to 95 min.", "r²SCAN+U single point, 12 runs (23 atoms, 24 k-points, spin-polarised, light settings): 31 to 62 s each on 4 vCPUs (Intel Xeon), summing to 8.7 min.", "r²SCAN+U search for the lowest filling of the orbitals, 4 runs (23 atoms, 12 k-points, spin-polarised, light settings): 40 s to 4.0 min each on 4 vCPUs (Intel Xeon), summing to 9.0 min.", "r²SCAN+U relaxation, 12 runs (spin-polarised): from 26 s (23 atoms, 40 k-points, 2 steps) to 12 min (46 atoms, 45 k-points, 20 steps) on 16 vCPUs (Intel Xeon), summing to 66 min.", "r²SCAN+U single point with band energies, 2 runs (23 atoms, 192 k-points, spin-polarised): 65 s (bands at 59 k-points) and 91 s (bands at 274 k-points) on 16 vCPUs (Intel Xeon).", "Together these used 45 vCPU-hours."]}}